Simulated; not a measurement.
{"formula": "Cs3Sr2CaCl9", "space_group": "P-3m1", "property": "band gap", "method": {"name": "HSE06, without phonons or spin–orbit coupling, but for the values that name the coupling", "program": "dft"}, "structure": {"cell": {"a": 7.825, "c": 9.592}, "sites": [["Cs", "1a", 0, 0, 0], ["Cs", "2d", "1/3", "2/3", 0.3335], ["Sr", "2d", "1/3", "2/3", 0.8263], ["Ca", "1b", 0, 0, 0.5], ["Cl", "3e", 0.5, 0, 0], ["Cl", "6i", 0.162, 0.838, 0.6606]], "relaxed_in": "r²SCAN+rVV10", "starting_structure": "a calculated one from the Alexandria database"}, "values": {"band_gap_eV": 6.54, "gap_type": "indirect", "valence_top_at": "A", "conduction_bottom_at": "Γ", "least_direct_gap_eV": 6.65, "least_direct_gap_at": "Γ", "band_gap_with_spin_orbit_eV": 6.52}, "ground_state": {"method": "r²SCAN+rVV10", "program": "dft", "energy_above_hull_meV_per_atom": 24, "band_gap_eV": 5.84, "magnetic_order": "none"}, "notes_on_the_results": {"notes": ["The gap with spin–orbit coupling is HSE06's, less the 0.02 eV that the coupling takes from the gap in r²SCAN on this structure."], "on_the_method": {"known_error": "In our tests on 19 halides to which it gave over 6 eV, HSE06 was 2 eV narrower than the measured gap on average."}}, "run_times": {"this_property": ["HSE06 single point with band energies (15 atoms, 18 k-points, bands at 3 k-points): 33 s on 16 vCPUs (Intel Xeon).", "r²SCAN single point, 2 runs (15 atoms): 8 s (18 k-points) and 10 s (100 k-points) on 4 vCPUs.", "r²SCAN single point with band energies, 2 runs (15 atoms, 18 k-points): 7 s (bands at 31 k-points) and 17 s (bands at 44 k-points) on 16 vCPUs (Intel Xeon).", "r²SCAN+SOC single point with band energies (15 atoms, 18 k-points, with a search for the band edges over many further k-points): 12 s on 16 vCPUs (AMD EPYC).", "Together these used 20 vCPU-minutes.", "Of these, the runs added for a study of the band edges with spin–orbit coupling (methods run: r²SCAN, r²SCAN+SOC) used 11 vCPU-minutes.", "A calculation may also rest on runs that weren't added for it."]}}